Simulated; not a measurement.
{"property": "energy of a planar fault", "host": "TiAl", "host_structure": "L1₀", "fault": "antiphase boundary on (1 1 1), with a shift of 1/2[1 0 -1]", "series": ["The antiphase boundary on (1 1 1), with a shift of 1/2[1 0 -1] in L1₀ crystals", "Planar faults in L1₀ TiAl"], "definition": "The energy is the excess over the perfect crystal, for each unit of the fault's area.", "method": "r²SCAN, with plane waves and PAW, in a periodic cell with no vacuum. The learned potential PET-MAD relaxed 4 shaken starts, and 4 in cells doubled in the plane. r²SCAN relaxed the ideal structure and the potential's lowest, with the atoms and the cell's third vector free. No atom was added or removed. ", "known_errors": "This method missed its check against measurements. On 15 faults in eight ordered metals the median error was 41% (57 mJ/m²), 13 were too high, seven of them twofold or more, and only 52 of 75 pairs were in the right order. Cells half as long again moved 14 faults' energies by 1.2 mJ/m² (0.5%) on average, and at most by 9 (2.5%). A search with about three times the starts changed none of 19 boundaries drawn at random. A metal's expansion is an estimate, corrected by the finer mesh's stress and a guessed stiffness, and can differ by 0.05 Å from its relaxed structure's.", "fault_energy_mJ_per_m2": null, "no_result": "It isn't stable in r²SCAN in this cell: it slid to another structure, or to the perfect crystal.", "starts_on_the_coarser_mesh_r2SCAN": [{"start": "the ideal structure", "atoms": 20, "energy_mJ_per_m2": 392, "sideways_move_from_the_ideal_ang": 1.49, "ended": "as another structure"}, {"start": "the potential's lowest", "atoms": 20, "energy_mJ_per_m2": 392, "sideways_move_from_the_ideal_ang": 1.49, "ended": "as another structure"}], "perfect_crystal_r2SCAN": {"space_group": "P4/mmm (123)", "unstrained_cell_to_which_the_indices_refer": {"a_ang": 3.977, "b_ang": 3.977, "c_ang": 4.062, "alpha": 90.0, "beta": 90.0, "gamma": 90.0}, "bulk_modulus_at_fixed_shape_and_sites_GPa": 121, "atoms": [{"element": "Ti", "neighbours_ang": "4 Ti at 2.812, 8 Al at 2.843", "bader_charge_e": 0.76}, {"element": "Al", "neighbours_ang": "4 Al at 2.812, 8 Ti at 2.843", "bader_charge_e": -0.76}]}, "run_times": ["r²SCAN relaxation of the perfect crystal, in the DFT code (2 atoms): 26 s on 8 vCPUs (AMD EPYC).", "a search of a boundary's structures on the learned potential PET-MAD (20 atoms): 29 s on 16 vCPUs (AMD EPYC).", "r²SCAN relaxation of a fault, with single points of it and of the perfect crystal, in the DFT code (20 atoms): 462 s on 16 vCPUs (AMD EPYC)."]}